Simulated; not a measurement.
{"formula": "LiCaMnH8", "space_group": "I-4", "property": "Bader charges", "method": {"name": "r²SCAN, with Bader's analysis of the density", "program": "our DFT code", "known_error": "In our tests on over 100 crystals, our DFT code's and VASP's mean charges of an element differed by 0.01 e in the median, and by about 0.3 e at most, in perchlorates, where our DFT code's match a calculation with all the electrons."}, "notes": ["Sites are numbered by element in the order of the structure's list, and are given only where an element's atoms differ by 0.05 e or more.", "A Bader charge is not an oxidation state: in a salt it's usually smaller, and in an alloy it also counts how the atoms share the space.", "Our own script averages the atoms' charges, and gives any maximum of the density on a bond between two like atoms of a non-metal or metalloid to those atoms.", "The remaining notes are on the crystal's structure and ground state.", "The gap in r²SCAN is typically 20 to 30% too narrow, by our tests."], "structure": {"cell": {"a": 5.135, "c": 6.954}, "sites": [["Li", "2a", 0, 0, 0], ["Ca", "2b", 0, 0, 0.5], ["Mn", "2c", 0, 0.5, 0.25], ["H", "8g", 0.0976, 0.3697, 0.0659], ["H", "8g", 0.2031, 0.7238, 0.2034]], "relaxed_in": "r²SCAN", "starting_structure": "a calculated one, made by putting other elements into a structure from the Materials Project or the Crystallography Open Database and relaxing it with the learned potential PET-OMat"}, "values": {"mean_charges_e": {"Li": 0.91, "Ca": 1.53, "Mn": 0.7, "H": -0.39}, "charges_of_unlike_sites_e": {"H1": -0.35, "H2": -0.43}, "mean_basin_volumes_Å3": {"Li": 3.8, "Ca": 13.2, "Mn": 9.5, "H": 8.2}}, "ground_state": {"method": "r²SCAN", "program": "our DFT code", "energy_above_hull_meV_per_atom": 20, "magnetic_order": "none"}, "run_times": {"this_property": ["Our DFT code, r²SCAN single point with Bader charges (11 atoms, 432 k-points): 16 s on 4 vCPUs (Intel Xeon)."]}}